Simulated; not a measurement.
{"title": "La dissolved in W₂C", "series": ["Guests in W₂C, on the W site", "La in conducting carbides, on a metal's site"], "method": "Plane-wave PAW DFT in our DFT code, in a neutral periodic cell of the ideal crystal, of fixed size, at 0 K, with no zero-point energy or spin–orbit coupling. The learned potential PET-OMat-S 1.0 proposed starting structures, and gives none of the values. r²SCAN relaxed them with quicker settings: a 2×2×2 k-mesh, a smearing of 0.2 eV, coarser grids, larger cores for a host's late metals, and plane waves that fade out around 390 eV. r²SCAN's energies are single points at those structures, on a 6×6×6 mesh (interpolated from a coarser one) with that cutoff at 390 eV and a search for lower electronic and magnetic states, and are extrapolated from a smearing of 0.1 eV to none. PBEsol, RPBE and optB86b-vdW gave single points on the coarse mesh, with spin only where r²SCAN has moments and with those structures stretched to each one's own lattice, and take r²SCAN's correction for the mesh.", "definitions": "A solution energy is that of putting one guest atom in the crystal, and is positive where that costs energy. The guest comes from double hexagonal close-packed La. A removed host atom goes to a reservoir at either of two limits. Each is where the host meets that pure element (body-centred cubic W; diamond) or, if that comes first, where the other element's vacancies cost nothing. Each method has its own limits, which are named as in r²SCAN. These are outer bounds, which ignore antisites, the host's other compounds and any that the guest would form. A relaxation volume is by how much the defect would swell the crystal at a fixed shape (which the bulk modulus also assumes), from the cell's pressure. The strain energy is roughly what that swelling would take off the solution energy, and hasn't been taken off. A route's highest saddle includes the making of any vacancy, and so is its activation energy in equilibrium, along its easiest direction. Routes and sites that aren't listed aren't compared, and may be lower.", "known_errors": "These solution energies haven't been checked against measurements. In compounds, activation energies were on average 51% off the measured ones, and 9 of 10 were too high. That misses our mark for the values. In tests, a final mesh 1.6 times as dense moved 9 solution energies by 0.03 eV on average (0.9% of their size, and 0.06 eV at most). Cells of twice the size moved 15 solution energies by 0.05 eV on average (1.4% of their size, and 0.19 eV at most). VASP in our DFT code's place moved 9 solution energies by 0.01 eV on average (0.3% of their size, and 0.03 eV at most).", "host": {"name": "W₂C", "structure": "ε-Fe₂N type, a hexagonal metal with half its octahedral holes filled", "space_group": "P-31m (162)", "r²SCAN lattice constants, Å": [5.226, 5.226, 4.745], "r²SCAN bulk modulus, GPa": 352, "supercell": "108 sites, at least 11.48 Å from their images", "formation energy, eV per atom": {"r²SCAN": -0.03, "PBEsol": -0.08, "RPBE": -0.05, "optB86b-vdW": -0.07}, "r²SCAN mean Bader charges, e": {"W": 0.89, "C": -1.78}, "r²SCAN chemical potentials, in eV from the pure elements'": {"W-rich": {"W": 0.0, "C": -0.08}, "C-rich": {"W": -0.04, "C": 0.0}}}, "sites": {"on the W site": {"solution energy, eV": {"against pure W": {"r²SCAN": 3.19, "PBEsol": 3.17, "RPBE": 3.04, "optB86b-vdW": 2.98}, "W-rich": {"r²SCAN": 3.19, "PBEsol": 3.15, "RPBE": 3.01, "optB86b-vdW": 2.96}, "C-rich": {"r²SCAN": 3.15, "PBEsol": 3.05, "RPBE": 2.96, "optB86b-vdW": 2.88}}, "agreement": "r²SCAN, PBEsol, RPBE and optB86b-vdW put its value against pure W from 2.98 to 3.19 eV, a spread of 7% of r²SCAN's value.", "in r²SCAN": {"guest's nearest atoms' distances, Å": {"C": [2.32, 2.36, 2.36], "W": [2.97, 2.97, 3.02]}, "guest's Bader charge, e": 1.19, "guest's Bader volume, Å³": 16.4, "guest's moment, μB": 0.0, "relaxation volume, Å³": 14.2, "those distances in the perfect crystal, Å": {"C": [2.1, 2.12, 2.12]}, "guest's distance from the site, Å": 0.11, "largest move of a host atom, Å": 0.26, "strain energy of the fixed cell, eV": 0.16, "atoms around the guest (x y z from it, Å)": "C -0.98 -1.71 1.23; C -0.94 1.62 -1.43; C 1.87 -0.01 -1.43; W 0.82 -1.61 2.36; W -1.80 -0.10 2.36; W 0.91 1.57 2.41; W -0.05 3.08 -0.12; W 2.69 1.49 -0.12; W 0.88 1.53 -2.53; W -2.70 1.57 -0.19; W 2.71 -1.56 -0.19; W -2.74 -1.57 0.00; W 0.01 -3.16 0.00; W -1.80 0.08 -2.60; W 0.97 -1.52 -2.60"}}}, "compared": {"W-rich": {"each route's highest saddle over the guest on its lowest site, or in a pair with a vacancy where that lies lower, eV": {"by W vacancies": {"r²SCAN": 4.47, "PBEsol": 4.5, "RPBE": 4.16, "optB86b-vdW": 4.3}}, "such a pair's depth under the lowest site, with its vacancy paid for and with no clusters, eV": {"on W sites": {"r²SCAN": 1.08, "PBEsol": 0.51, "RPBE": 0.77, "optB86b-vdW": 0.62}}}, "C-rich": {"each route's highest saddle over the guest on its lowest site, or in a pair with a vacancy where that lies lower, eV": {"by W vacancies": {"r²SCAN": 4.47, "PBEsol": 4.5, "RPBE": 4.16, "optB86b-vdW": 4.3}}, "such a pair's depth under the lowest site, with its vacancy paid for and with no clusters, eV": {"on W sites": {"r²SCAN": 1.13, "PBEsol": 0.61, "RPBE": 0.82, "optB86b-vdW": 0.7}}}}, "run_times": ["r²SCAN relaxation of the perfect supercell, in our DFT code (108 atoms): 67 s on 16 vCPUs (AMD EPYC).", "r²SCAN single points at the full cutoff, on the fine mesh with a search for lower electronic states, and on the coarse mesh, in our DFT code (108 atoms): 390 s on 32 vCPUs (AMD EPYC).", "single points in PBEsol, RPBE, optB86b-vdW, in our DFT code (108 atoms): 149 s on 8 vCPUs (AMD EPYC).", "relaxations of a reference crystal or molecule in each functional, in our DFT code, 8 runs (1 to 9 atoms): 4 to 70 s each on 8 vCPUs (AMD EPYC).", "a search for single sites' forms with the learned potential PET-OMat-S 1.0, which only proposes structures (108 atoms): 66 s on 4 vCPUs (AMD EPYC).", "r²SCAN relaxations of one site, in our DFT code (108 atoms): 102 s on 8 vCPUs (AMD EPYC 9755).", "r²SCAN single points at the full cutoff, on the fine mesh with a search for lower electronic states, and on the coarse mesh, in our DFT code (108 atoms): 32 s on one H100.", "single points in PBEsol, RPBE, optB86b-vdW, in our DFT code (108 atoms): 19 s on one H100."]}